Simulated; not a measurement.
{"formula": "ScNbAs", "space_group": "P4/nmm", "property": "relaxed structure and formation energy", "method": {"name": "r²SCAN", "program": "dft", "known_error": "On compounds other than oxides and halides in our tests, it missed measured formation enthalpies by 0.06 eV per atom and volumes by 1.6% on average. Its competing phases and elements may have used any of our builds. Put on one zero, their energies agreed within 0.13 meV per atom in nine of ten, but about one magnetic run in fifty ended in another state."}, "notes": ["A learned potential took the relaxation's first steps, and DFT finished it. No distortion of lower symmetry was looked for, except any that an order of spins or orbitals brings, so the crystal may be unstable against one.", "The hull is built from a list of measured and predicted phases of these elements, in the same method. Most of those were relaxed by a learned potential and then loosely by DFT, which in a few left the potential's cell as it was.", "In our tests the cohesive energies of 22 transition metals missed by 0.4 eV per atom on average, and a compound carries its elements' errors in proportion.", "The states at the Fermi level are averaged over about 0.1 eV.", "Our list of phases has no other structure of this formula, so none was compared."], "values": {"formation_energy_eV_per_atom": -0.974, "energy_above_hull_meV_per_atom": 88, "cohesive_energy_eV_per_atom": 5.42, "band_gap_eV": 0.0, "states_at_fermi_level_per_eV_per_atom": 0.47, "unenhanced_sommerfeld_coefficient_mJ_per_K2_per_mol_of_atoms": 1.12, "density_g_per_cm3": 6.38, "volume_Å3_per_atom": 18.45, "magnetic_order": "none", "dimensions_of_bonding": 3, "is_polar": false, "nearest_neighbours_Å": {"Nb–Nb": 2.72, "Nb–As": 2.76, "Sc–As": 2.78}, "neighbours": {"Sc": "5 As (1 at 2.78 and 4 at 2.82 Å), 4 Nb at 3.31 Å and 4 Sc at 3.42 Å", "Nb": "4 Nb at 2.72 Å, 4 As at 2.76 Å and 4 Sc at 3.31 Å", "As": "4 Nb at 2.76 Å and 5 Sc (1 at 2.78 and 4 at 2.82 Å)"}, "lowest_mixture_of_other_formulas": [{"formula": "ScAs", "space_group": "Fm-3m", "share_of_atoms": 0.667, "formation_energy_eV_per_atom": -1.593, "structure_is_from": "the Materials Project"}, {"formula": "Nb", "share_of_atoms": 0.333}], "energy_above_that_mixture_meV_per_atom": 88}, "structure": {"origin_choice": 2, "cell": {"a": 3.853, "c": 7.458}, "sites": [["Sc", "2c", 0.25, 0.25, 0.3613], ["Nb", "2a", 0.75, 0.25, 0], ["As", "2c", 0.25, 0.25, 0.7342]], "relaxed_in": "r²SCAN", "before_relaxation": {"source": "a calculated one from the Alexandria database", "space_group": "P4/nmm", "origin_choice": 2, "cell": {"a": 3.876, "c": 7.455}, "sites": [["Sc", "2c", 0.25, 0.25, 0.36], ["Nb", "2a", 0.75, 0.25, 0], ["As", "2c", 0.25, 0.25, 0.7331]]}}, "notes_on_the_results": {"notes": ["Through its 5 As, Sc shares edges with 8 Sc and 4 Nb, and corners with 4 Sc (Sc–As–Sc 151°) and 12 Nb. Through its 4 As, Nb shares edges with 4 Sc and 4 Nb, and corners with 12 Sc and 4 Nb (Nb–As–Nb 88°).", "The formation energy is relative to hcp Sc (ferromagnetic in r²SCAN, unlike the real metal; the moments lower that metal by about 40 meV per Sc atom), bcc Nb and black As (not its usual form).", "No lower state came from starting with parallel or opposed spins."]}, "run_times": {"relaxation_and_ground_state": ["The learned potential PET-MAD, first guess at the structure, which DFT may not use (6 atoms): 13 s on 4 vCPUs (AMD EPYC).", "r²SCAN single point, 12 runs: from 6 s (6 atoms, 294 k-points, light settings) to 29 s (12 atoms, 150 k-points, spin-polarised, light settings) on 4 vCPUs (Intel Xeon), summing to 2.6 min.", "r²SCAN single point (12 atoms, 150 k-points, spin-polarised, light settings): 11 s on 16 vCPUs (Intel Xeon).", "r²SCAN relaxation (6 atoms, 384 k-points, 6 steps): 15 s on 4 vCPUs (Intel Xeon).", "r²SCAN single point with band energies (6 atoms, 384 k-points, bands at 175 k-points): 11 s on 4 vCPUs (Intel Xeon).", "Together these used 16 vCPU-minutes."]}}